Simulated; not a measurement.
{"formula": "C12H10CoN8", "space_group": "P-1", "property": "relaxed structure and formation energy", "method": {"name": "r²SCAN+rVV10", "program": "dft", "known_error": "On molecular and organic crystals with hydrogen in our tests, none with a Hubbard U, it put 14 formation energies 0.1 eV per atom below their measured enthalpies, and made volumes 5% too small, on average. Its competing phases and elements may have used one too. Put on one zero, their energies agreed within 0.13 meV per atom in nine of ten, but about one magnetic run in fifty ended in another state."}, "notes": ["The hull is built from a list of measured and predicted phases of these elements, in the same method. Most of those were relaxed by a learned potential and then loosely by DFT, which in a few left the potential's cell as it was.", "In our tests the cohesive energies of 22 transition metals missed by 0.4 eV per atom on average, and a compound carries its elements' errors in proportion.", "The formation energy leaves out zero-point energy, which matters with so much hydrogen.", "An organic compound can lie far above the hull and still keep, since its bonds change only over high barriers.", "The groups are judged by their atoms' distances, and leave out bonds to metals.", "A label such as C1 counts that element's sites, in the structure's order.", "The formation energy is relative to ferromagnetic fcc Co (lower in r²SCAN+rVV10 than its usual form), graphite, N₂ molecules and H₂ molecules.", "Our list of phases has no other structure of this formula, so none was compared.", "r²SCAN makes azides too stable beside N₂. In our tests without dispersion, 11 metal azides all came out below their measured formation enthalpies (Gray and Waddington, 1956, Proc. R. Soc. Lond. A 235, 106), by 0.5 to 1.1 eV for each N₃ group. So an azide can seem stable though the real one would release energy by giving off N₂.", "Its gap is called direct or indirect in the zone of the magnetic cell, which is twice as large as the crystal's primitive cell and folds its bands.", "Without a U, the gap in r²SCAN+rVV10 of a compound with moments on an open d shell can be several times too narrow.", "r²SCAN+rVV10 can choose the wrong magnetic order, or give one to a crystal that really has none."], "values": {"formation_energy_eV_per_atom": 0.126, "energy_above_hull_meV_per_atom": 303, "cohesive_energy_eV_per_atom": 5.01, "band_gap_eV": 1.34, "gap_is_direct": false, "least_direct_gap_eV": 1.35, "density_g_per_cm3": 1.75, "volume_Å3_per_atom": 9.97, "magnetic_order": "antiferromagnetic", "kind_of_order_is_decided_in_this_method": true, "net_moment_μB_per_formula_unit": 0.0, "covalent_groups_of_non_metals_per_formula_unit": {"C12H10N2": 1, "N3": 2}, "dimensions_of_bonding": 2, "is_polar": false, "nearest_neighbours_Å": {"C–H": 1.08, "N–N": 1.15, "C–N": 1.34, "Co–N": 2.08}, "neighbours": {"Co": "6 N at 2.08 to 2.28 Å [CoN₆ octahedron, angles 78 to 96°; 1 more N at 2.85 Å]", "C1, C4, C5, C6, C7, C10, C11 and C12": "1 H at 1.08 Å and 2 C at 1.35 to 1.46 Å (C–C–C 118 to 125°)", "C2 and C9": "1 H at 1.08 Å, 1 N at 1.34 Å and 1 C at 1.38 Å (N–C–C 124°)", "C3 and C8": "1 N at 1.36 Å and 2 C at 1.40 to 1.46 Å", "N1": "1 N at 1.20 Å and 2 Co at 2.08 and 2.12 Å", "N2 and N6": "2 C at 1.34 to 1.36 Å (118° apart) and 1 Co at 2.21 to 2.28 Å", "N3 and N7": "2 N at 1.15 to 1.20 Å (178 to 179° apart)", "N4": "1 N at 1.15 Å", "N5 and N8": "1 N at 1.17 to 1.18 Å and 1 Co at 2.08 to 2.10 Å (N–N–Co 119 to 129°)", "H1, H2, H3, H4, H5, H6, H7, H8, H9 and H10": "1 C at 1.08 Å"}, "shortest_distances_of_other_pairs_Å": {"Co–Co": 3.27}, "lowest_mixture_of_other_formulas": [{"formula": "C3H6N6", "space_group": "P2_1/c", "share_of_atoms": 0.565, "formation_energy_eV_per_atom": -0.23}, {"formula": "C", "share_of_atoms": 0.274}, {"formula": "NH3", "space_group": "P2_13", "share_of_atoms": 0.129, "formation_energy_eV_per_atom": -0.365, "structure_is_from": "the Materials Project"}, {"formula": "Co", "share_of_atoms": 0.032}], "energy_above_that_mixture_meV_per_atom": 303}, "structure": {"cell": {"a": 8.167, "b": 8.239, "c": 10.08, "alpha": 87.01, "beta": 68.85, "gamma": 77.9}, "sites": [["Co", "2i", 0.1903, 0.4844, 0.0243], ["C", "2i", 0.0092, 0.931, 0.6982], ["C", "2i", 0.0126, 0.3892, 0.3245], ["C", "2i", 0.0979, 0.1485, 0.1872], ["C", "2i", 0.094, 0.6824, 0.5574], ["C", "2i", 0.1081, 0.8454, 0.5707], ["C", "2i", 0.1982, 0.9133, 0.0121], ["C", "2i", 0.2131, 0.06, 0.0545], ["C", "2i", 0.3182, 0.8257, 0.8799], ["C", "2i", 0.3933, 0.598, 0.7297], ["C", "2i", 0.4466, 0.8997, 0.7768], ["C", "2i", 0.4534, 0.1797, 0.353], ["C", "2i", 0.4837, 0.3327, 0.3786], ["N", "2i", 0.0781, 0.3791, 0.9033], ["N", "2i", 0.1041, 0.3103, 0.1984], ["N", "2i", 0.1566, 0.3003, 0.7942], ["N", "2i", 0.2312, 0.2255, 0.6884], ["N", "2i", 0.271, 0.6038, 0.1601], ["N", "2i", 0.2978, 0.6711, 0.8578], ["N", "2i", 0.4151, 0.6343, 0.1181], ["N", "2i", 0.4431, 0.3315, 0.922], ["H", "2i", 0.0121, 0.0602, 0.7091], ["H", "2i", 0.0256, 0.5164, 0.3298], ["H", "2i", 0.0902, 0.8533, 0.0749], ["H", "2i", 0.1649, 0.6119, 0.4583], ["H", "2i", 0.1921, 0.9058, 0.4818], ["H", "2i", 0.319, 0.1212, 0.9895], ["H", "2i", 0.3557, 0.1237, 0.4351], ["H", "2i", 0.3722, 0.4759, 0.715], ["H", "2i", 0.4118, 0.3969, 0.4805], ["H", "2i", 0.4632, 0.0215, 0.7979]], "relaxed_in": "r²SCAN+rVV10", "before_relaxation": {"source": "a measured one from the Crystallography Open Database", "space_group": "P-1", "cell": {"a": 8.29, "b": 8.322, "c": 10.284, "alpha": 87.99, "beta": 67.88, "gamma": 79.07}, "sites": [["Co", "2i", 0.1882, 0.4848, 0.0253], ["C", "2i", 0.007, 0.9296, 0.6978], ["C", "2i", 0.0077, 0.3892, 0.325], ["C", "2i", 0.0951, 0.1492, 0.1883], ["C", "2i", 0.0949, 0.6825, 0.5583], ["C", "2i", 0.1056, 0.8452, 0.5706], ["C", "2i", 0.198, 0.9138, 0.0144], ["C", "2i", 0.2106, 0.0599, 0.0543], ["C", "2i", 0.3173, 0.8265, 0.8808], ["C", "2i", 0.3953, 0.5995, 0.7328], ["C", "2i", 0.4424, 0.9015, 0.777], ["C", "2i", 0.4581, 0.1768, 0.3511], ["C", "2i", 0.4845, 0.3307, 0.3755], ["N", "2i", 0.0776, 0.3799, 0.9009], ["N", "2i", 0.1004, 0.3112, 0.1974], ["N", "2i", 0.1567, 0.3009, 0.7929], ["N", "2i", 0.232, 0.2266, 0.688], ["N", "2i", 0.2707, 0.6034, 0.1623], ["N", "2i", 0.2976, 0.6709, 0.861], ["N", "2i", 0.415, 0.634, 0.1178], ["N", "2i", 0.4429, 0.3319, 0.9256], ["H", "2i", 0.0091, 0.0399, 0.7071], ["H", "2i", 0.014, 0.4984, 0.3341], ["H", "2i", 0.1081, 0.8638, 0.0747], ["H", "2i", 0.1556, 0.6233, 0.4733], ["H", "2i", 0.1774, 0.8965, 0.495], ["H", "2i", 0.2997, 0.1097, 0.9926], ["H", "2i", 0.3746, 0.1278, 0.4201], ["H", "2i", 0.3808, 0.4951, 0.716], ["H", "2i", 0.4231, 0.3855, 0.4625], ["H", "2i", 0.4579, 0.005, 0.7952]]}}, "measured": ["Measured at an unlisted temperature: a = 8.290 Å, b = 8.322 Å, c = 10.284 Å, α = 87.99°, β = 67.88° and γ = 79.07° (Boonmak et al., Dalton transactions, 2011; COD 7014437). The relaxed volume is 4.1% smaller. In the measured cell, the relaxed fractional coordinates put every atom but H within 0.05 Å of its measured place, and every H within 0.20 Å. A measured place of H is often rough, above all where it was found with X-rays, which hardly see H and put it too near the atom that it is bonded to."], "notes_on_the_results": {"notes": ["DFT reaches this structure both by itself and after a learned potential has taken the relaxation's first steps. No distortion of lower symmetry was looked for, except any that an order of spins or orbitals brings, so the crystal may be unstable against one.", "Through its 6 N, Co shares an edge with 1 Co. That count leaves out C.", "The strongest bonds, judged by their lengths, form layers, and the shortest contact between those is H–H at 2.27 Å. Between atoms other than H it is C–N at 3.21 Å."]}, "run_times": {"relaxation_and_ground_state": ["The learned potential PET-OMat, first guess at the structure, which DFT may not use (62 atoms): 37 s on 4 vCPUs (AMD EPYC).", "r²SCAN+rVV10 single point, 26 runs: from 8 s (62 atoms, 12 k-points, light settings) to 41 s (124 atoms, 6 k-points, spin-polarised, light settings) on 16 vCPUs (AMD EPYC), summing to 11 min.", "r²SCAN+rVV10 relaxation, 7 runs (spin-polarised): from 50 s (62 atoms, 36 k-points, 2 steps) to 3.7 min (124 atoms, 12 k-points, 10 steps) on 16 vCPUs (AMD EPYC), summing to 15 min.", "r²SCAN+rVV10 single point with band energies, 2 runs (124 atoms, 40 k-points, spin-polarised): 3.4 min (bands at 52 k-points) and 5.3 min (bands at 66 k-points) on 16 vCPUs (AMD EPYC).", "Together these used 9.1 vCPU-hours."]}}